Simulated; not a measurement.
{"formula": "BaMgF4", "space_group": "Cmc2_1", "property": "point defect", "of": {"defect": "K on Ba's site"}, "method": {"name": "r²SCAN supercell at one k-point, searched from several starting structures in PBEsol, corrected for its size, and set against HSE06's band edges", "program": "VASP 6.6.1, with our DFT code for the band edges and the permittivity, and pydefect 0.10.1 for the correction", "known_error": "Twenty-four acceptors' levels were 0.26 eV from measured ones on average, and mostly too deep; formation energies were 0.5 eV off for Schottky and Frenkel pairs, nearly all in halides, and a like calculation of neutral oxygen vacancies was 0.8 eV off."}, "notes": ["Charges from +1 to −1 were calculated, in a supercell of 48 atoms whose images lie 9.5 Å apart. There, at one mean-value k-point, away from Γ, VASP relaxed eight defect structures with PBEsol, and then, with r²SCAN, the best at each charge that the defect held. A relaxation stops, often at its first step in the second functional, once it is predicted to gain under 4 meV more in the first or 8 meV in the second, and that gain is counted. One that runs out of steps may have up to 50 meV left. The size correction (after Kumagai and Oba) uses a static permittivity of 8.0 to 15.4 by axis.", "Only the nearest neighbours are listed, so longer bonds may be left out.", "The remaining notes are on the crystal's structure and ground state.", "The gap of a halide in r²SCAN is typically 25 to 35% too narrow, by our tests."], "caution": "Some of these results are doubtful; see the notes after them.", "values": {"stable_charges": null, "transition_levels": null, "formation_energy_with_fermi_level_at_valence_band_top_eV": null, "formation_energy_with_fermi_level_in_mid_gap_eV": null}, "structure": {"cell": {"a": 4.124, "b": 14.477, "c": 5.819}, "sites": [["Ba", "4a", 0, 0.148, 0], ["Mg", "4a", 0, 0.4141, 0.0366], ["F", "4a", 0, 0.079, 0.5453], ["F", "4a", 0, 0.3039, 0.2337], ["F", "4a", 0, 0.333, 0.772], ["F", "4a", 0, 0.4753, 0.3462]], "relaxed_in": "r²SCAN", "starting_structure": "a measured one from the Crystallography Open Database"}, "ground_state": {"method": "r²SCAN", "program": "our DFT code", "energy_above_hull_meV_per_atom": 4, "magnetic_order": "none"}, "notes_on_the_results": {"notes": ["The band edges are HSE06's, by our DFT code, 9.3 eV apart. Aligned by the mean electrostatic potential, HSE06's valence-band top lies 1.07 eV below r²SCAN's, and its conduction-band bottom 0.29 eV above r²SCAN's, whose gap is 7.95 eV with the supercell's settings. Unless it is said below, a deep level stays put while those edges move, so its depth changes by that edge's shift.", "The defect's levels aren't settled, since at a charge of +1 the whole cell rearranged. Started from the same rearrangement, the perfect supercell gains nothing that matters in PBEsol, so the rearrangement is the defect's own, and reaches too far for this cell.", "The study goes on without counting those runs of the defect, so none of the numbers below is settled. That leaves no calculated state at a charge of +1, though one there may be stable. It may lie far lower, so any formation energy below may be far too high, and any charge beyond those that were calculated is a guess. As the Fermi level rises through the gap, the defect's charge goes from 0 to −1. (0/−1) lies 2.65 eV above the valence-band top and 6.67 eV below the conduction-band bottom: its hole traps itself on a pair of F that were 2.68 Å apart. That comes from the closed shell's own orbital, counted from the band edge, which avoids the self-interaction that spreads such a carrier. This level moves with that edge, so HSE06's shift is no part of its depth.", "At a charge of −1, it has 9 F at 2.64 to 3.10 Å, where Ba had 9 F at 2.61 to 2.99 Å. At a charge of 0 the defect has the trapped hole. It is shared by two F, which close from 2.68 to 1.98 Å and hold 50% and 47% of its orbital.", "Formation energy, not settled: −1.28 eV with the Fermi level in mid-gap (0.73 eV at the valence-band top and −5.94 eV at the conduction-band bottom), under the conditions of growth that favour the defect most, with chemical potentials, counted from the elements at 0 K, of −5.22 eV for K and −10.37 eV for Ba, in equilibrium with F₂ gas at 1000 K and 1 bar, solid BaF₂ from the Materials Project, solid Ba₂Mg₃F₁₀ from the Materials Project and solid KMgF₃ from the Materials Project. Where the energy is below zero, the defect would form until it had moved the Fermi level. These energies put the crystal 4 meV per atom above its competing phases of other formulas, which is within the functional's error, so it is taken as level with them, which narrows the chemical potentials' range or fixes them.", "At a charge of 0 the defect can capture an electron from the conduction-band bottom, which frees 6.67 eV. Its luminescence isn't settled, since its levels aren't, so these numbers are only for information. The atoms then move, by 7.7 amu^½ Å in mass-weighted distance, and give 2.97 eV to phonons, so the emission peaks at 3.70 eV. Of that relaxation, 0.72 eV is the correction for the cell's size, mostly for the ions' polarisation beyond it. The motion and its forces are only those within the cell. By the forces that set off that motion, the phonons' mean energy is 51 meV, and so the Huang–Rhys factor is 58. That makes the band 0.92 eV wide at half its height in the cold, and 1.05 eV at 300 K. The two states' parabolas cross 1.2 eV up, which is the classical barrier to capture without light. Any error in HSE06's gap passes into these energies.", "At a charge of +1 at least one starting structure didn't settle, or rearranged the whole cell, and is left out.", "These further numbers aren't settled. A state at a charge of +1 isn't counted, since the whole cell rearranged. If it is counted, then by r²SCAN's own states, at +1, 0 and −1, without the trapped one, (+1/−1) lies 1.31 eV above the valence-band top."]}, "run_times": {"this_property": ["Our DFT code, r²SCAN single point (12 atoms, 48 k-points): 9 s on 4 vCPUs (AMD EPYC).", "Our DFT code, HSE06 single point with band energies (12 atoms, 36 k-points, bands at 3 k-points): 46 s on 16 vCPUs (AMD EPYC).", "Our DFT code, r²SCAN single point with band energies (12 atoms, 135 k-points, bands at 4 k-points): 18 s on 4 vCPUs (AMD EPYC).", "Our DFT code, r²SCAN DFPT Γ-point phonons, permittivity and Born charges with their ground state (12 atoms, 48 k-points, further k-points of its own for the field's response): 18 s on 16 vCPUs (AMD EPYC).", "pydefect, finite-size charge corrections, 19 runs: 2 to 3 s each on 4 vCPUs (AMD EPYC), summing to 51 s.", "Its runs, timed or not, include those on the perfect crystal, and any on an element, but not those behind its hull of competing phases."]}}